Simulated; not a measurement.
{"material": "amorphous SiO₂/largely crystalline HfO₂ with an oxide layer of 50% Ce and 50% Ge", "family": "dipole layers between amorphous silica and largely crystalline hafnia", "design": {"dopant": "Ge", "codopant": "Ce", "share": 50}, "added_cations_1e14_per_cm2": {"Ce": 3.63, "Ge": 3.63}, "method": "Learned potentials made this structure. NEP89 quenched the two films, and PET-MAD relaxed them, and then, with every mass set to 25 u, melted the middle of the stack at 5000 K, held it at 3200 K for 4.5 ps, cooled it to 1400 K in 9 ps and then to 100 K, and relaxed it. r²SCAN at 500 eV (PAW, Γ point, dipole correction) then relaxed it for up to 12 steps, towards 0.12 eV/Å. Atoms tagged 0 stayed where the potentials put them, and those tagged 2 moved as one body. The undoped stacks' and crystalline oxides' values were calculated beforehand in the DFT code, with the same PAW files. A threshold shift is the vacuum step of a blank, which is the same stack with a layer of HfO₂, less this stack's.", "check_against_measurements": "This method missed its check: for six elements, differences between mean shifts were 0.32 V off, where 0.25 was allowed and predicting no change gives 0.44. That supports a large change's direction, and not its size. The other quantities are unchecked. No measured shift was compared for Ce. No measured shift was compared for Ge.", "limits": "There is no silicon channel, gate metal or fixed charge, and the layer was put at the interface by hand. The potentials have no explicit long-range electrostatics. PET-MAD's energies favour large dipoles more than r²SCAN's do, so it probably exaggerates differences between layers. The slab's free faces can set its gap. The melt's height is fixed by an assumed volume for each oxide, which the added thickness mostly repeats.", "note": "This is one small glass. Its step scatters from glass to glass by 0.6 to 1.2 V, depending on the layer, so only the mean of many is a prediction. A state's shares are as the DFT code divides it among the atoms, and another division would give other shares.", "zero_of_the_shifts": "The blank only adds HfO₂ to HfO₂, which should shift nothing, yet its vacuum step lies 0.26 ± 0.05 V from that of the stack with no layer, for an unknown cause. So the zero of these shifts is unsure by about that much, and those from the blank were mostly more negative than the measured ones.", "threshold_shift_of_all_cells_V": {"mean": -0.392, "standard_error": 0.061, "cells": 122, "mean_from_the_stack_with_no_layer": -0.126}, "r2SCAN": {"vacuum_step_hafnia_less_silica_eV": -1.292, "slab_gap_eV": 1.265, "highest_filled_state_shares": {"Si": 0.0, "O": 0.94, "Hf": 0.05, "Ge": 0.0, "Ce": 0.01}, "lowest_empty_state_shares": {"Si": 0.0, "O": 0.03, "Hf": 0.0, "Ge": 0.0, "Ce": 0.97}, "threshold_shift_V": 0.045, "largest_force_left_eV_per_angstrom": 0.082, "dopants": {"Ce": {"effective_coordination_number": 4.78, "oxygen_bond_angstrom": 2.214, "share_of_its_oxygens_on_Si": 0.0, "share_of_its_oxygens_on_Hf": 0.81}, "Ge": {"effective_coordination_number": 3.95, "oxygen_bond_angstrom": 1.746, "share_of_its_oxygens_on_Si": 0.33, "share_of_its_oxygens_on_Hf": 0.53}}, "Si_O_Si_bridges": 44, "oxygens_on_one_Si": 8, "O_O_bonds": 0}, "structure_from_the_learned_potentials": {"cell_angstrom": [10.5, 10.5, 29.0], "elements": "Si O O O O O O Si O Si O O Si O Si Si O O O O O O O Si O Si Si Si O Si O O Si O Si O O O Si Si O O O O O O Si Si O O O O O O Si Si O O O O O Si Si O O O O Si O Si O Si Hf O O Hf O O Hf Hf Hf O O Hf O O Hf O O O O O O Hf Hf O O Hf O O O O O O O O Hf O O Hf O O Hf Hf O O Hf O O O O O O Hf O Hf O O O Hf O O O Hf Hf Hf Hf O O O O O Hf Hf O Ge O O O O O Ce O O O O O Ce Ce O Ge Ge O O Ce Ge O O", "tags": "111010101010111010011001010101100011111010010110000111001101001101000001211112221112221121212212111211121112221221221211222121111212212121212222111111111111111111111111", "positions_angstrom": [[7.177, 4.113, 11.685], [2.328, 10.41, 11.105], [3.676, 5.987, 12.644], [4.388, 4.452, 5.906], [2.395, 7.714, 11.397], [7.135, 4.186, 5.839], [2.368, 2.556, 11.603], [8.097, 5.47, 6.214], [6.676, 2.613, 11.96], [2.338, 1.19, 5.65], [6.38, 1.358, 9.647], [5.652, 2.505, 7.283], [5.6, 7.393, 9.447], [7.014, 6.607, 9.644], [9.858, 5.048, 12.306], [0.326, 8.301, 8.275], [8.131, 8.332, 11.578], [5.387, 7.601, 7.884], [7.51, 8.94, 6.817], [6.8, 10.489, 11.927], [5.95, 3.843, 15.942], [2.685, 3.723, 7.618], [7.8, 0.941, 7.408], [1.482, 3.635, 10.766], [9.202, 10.196, 5.262], [6.122, 1.283, 11.253], [0.176, 9.542, 5.593], [3.151, 6.312, 11.144], [9.549, 5.746, 5.514], [3.134, 1.294, 10.927], [9.842, 6.387, 11.384], [5.148, 8.707, 5.622], [6.307, 1.23, 8.055], [0.181, 9.492, 7.207], [1.647, 8.995, 10.79], [6.069, 5.222, 12.015], [9.569, 8.056, 9.292], [4.348, 6.591, 10.082], [7.339, 5.197, 8.93], [5.132, 10.328, 5.878], [8.395, 4.486, 12.651], [1.743, 5.409, 5.678], [5.978, 4.854, 8.12], [2.256, 5.066, 10.607], [0.517, 6.892, 7.485], [3.372, 1.674, 9.353], [8.113, 1.479, 15.39], [0.481, 6.482, 5.911], [0.49, 7.967, 5.125], [2.345, 2.781, 5.193], [3.814, 0.568, 5.333], [5.856, 8.809, 10.185], [1.593, 8.733, 9.185], [0.095, 3.88, 11.5], [2.765, 4.144, 6.048], [6.256, 7.944, 6.553], [7.656, 4.161, 10.12], [6.483, 1.162, 15.684], [8.501, 5.274, 7.79], [4.562, 1.138, 11.606], [6.557, 0.323, 5.215], [7.849, 10.387, 6.146], [6.642, 8.923, 11.61], [0.158, 8.963, 11.43], [1.267, 0.123, 5.021], [1.106, 2.879, 9.364], [5.297, 0.058, 7.504], [2.272, 2.344, 8.364], [1.971, 1.234, 7.234], [5.749, 4.013, 6.729], [7.004, 6.656, 5.934], [9.522, 7.911, 10.924], [10.026, 2.244, 23.544], [3.71, 9.215, 14.519], [0.699, 3.938, 16.489], [0.617, 5.858, 19.828], [9.992, 7.676, 19.669], [3.629, 3.993, 23.971], [2.186, 7.492, 22.449], [4.777, 5.741, 23.537], [5.228, 5.619, 16.557], [7.347, 9.521, 18.33], [4.571, 9.338, 18.178], [10.025, 5.743, 23.552], [6.026, 5.742, 21.952], [6.068, 0.491, 23.918], [0.65, 2.174, 19.826], [1.374, 3.996, 20.262], [8.877, 7.494, 23.979], [5.544, 6.48, 14.736], [8.88, 0.5, 23.979], [1.98, 0.488, 20.295], [8.878, 3.992, 23.974], [4.775, 9.239, 23.542], [0.73, 9.187, 19.879], [0.776, 9.237, 21.967], [7.093, 2.4, 18.098], [8.601, 4.101, 17.444], [4.463, 5.82, 18.404], [0.82, 3.995, 23.917], [7.212, 7.419, 20.158], [1.844, 6.033, 18.232], [6.958, 5.185, 18.036], [3.304, 9.24, 22.155], [9.596, 5.295, 18.717], [4.737, 7.616, 20.126], [3.412, 7.538, 18.641], [8.556, 2.244, 22.155], [0.82, 0.493, 23.917], [7.442, 7.494, 22.445], [9.634, 2.54, 18.497], [3.628, 7.491, 23.97], [10.027, 9.243, 23.554], [5.873, 5.589, 19.864], [8.555, 9.246, 22.168], [3.3, 5.742, 22.154], [8.372, 0.74, 18.616], [0.783, 2.242, 21.962], [6.325, 7.387, 17.04], [7.247, 0.634, 20.317], [0.774, 5.746, 21.965], [3.307, 2.24, 22.16], [6.069, 3.998, 23.917], [5.75, 2.411, 19.922], [3.629, 0.49, 23.973], [5.902, 9.286, 19.812], [8.634, 2.958, 15.726], [2.703, 0.458, 16.47], [1.971, 9.177, 18.282], [7.443, 0.494, 22.451], [1.995, 7.485, 20.32], [8.554, 5.745, 22.164], [6.068, 7.488, 23.913], [9.234, 9.468, 15.056], [7.44, 3.995, 22.445], [3.262, 0.462, 18.513], [4.775, 2.242, 23.55], [9.99, 0.274, 19.663], [6.029, 2.248, 21.967], [7.187, 3.953, 20.381], [0.819, 7.494, 23.927], [6.029, 9.238, 21.96], [2.191, 3.991, 22.444], [2.192, 0.49, 22.446], [4.584, 2.0, 17.916], [1.901, 5.206, 16.654], [1.222, 6.566, 15.724], [4.71, 0.557, 20.022], [9.648, 8.509, 16.827], [8.637, 0.725, 14.108], [0.071, 5.201, 13.737], [8.346, 7.389, 18.045], [10.032, 7.864, 14.178], [4.651, 3.957, 20.145], [8.914, 0.592, 16.594], [3.43, 4.674, 16.138], [1.808, 1.964, 18.255], [2.079, 8.888, 15.63], [0.887, 1.752, 16.26], [7.337, 8.931, 14.947], [5.316, 6.403, 13.046], [5.814, 2.371, 16.773], [5.748, 8.071, 12.657], [8.918, 5.783, 16.142], [5.496, 8.849, 15.718], [10.122, 6.324, 14.995], [0.614, 10.472, 15.044], [3.646, 7.518, 16.56]]}, "structure_after_r2SCAN": {"cell_angstrom": [10.5, 10.5, 29.0], "elements": "Si O O O O O O Si O Si O O Si O Si Si O O O O O O O Si O Si Si Si O Si O O Si O Si O O O Si Si O O O O O O Si Si O O O O O O Si Si O O O O O Si Si O O O O Si O Si O Si Hf O O Hf O O Hf Hf Hf O O Hf O O Hf O O O O O O Hf Hf O O Hf O O O O O O O O Hf O O Hf O O Hf Hf O O Hf O O O O O O Hf O Hf O O O Hf O O O Hf Hf Hf Hf O O O O O Hf Hf O Ge O O O O O Ce O O O O O Ce Ce O Ge Ge O O Ce Ge O O", "tags": "111010101010111010011001010101100011111010010110000111001101001101000001211112221112221121212212111211121112221221221211222121111212212121212222111111111111111111111111", "positions_angstrom": [[7.284, 4.146, 11.72], [2.47, 10.353, 11.102], [3.814, 6.085, 12.737], [4.388, 4.452, 5.906], [2.413, 7.666, 11.386], [7.135, 4.186, 5.839], [2.381, 2.489, 11.628], [8.097, 5.47, 6.214], [6.809, 2.629, 11.972], [2.338, 1.19, 5.65], [6.42, 1.374, 9.645], [5.652, 2.505, 7.283], [5.636, 7.413, 9.453], [7.044, 6.623, 9.625], [9.974, 5.102, 12.368], [0.326, 8.301, 8.275], [8.199, 8.356, 11.566], [5.387, 7.601, 7.884], [7.51, 8.94, 6.817], [6.867, 10.516, 11.93], [6.598, 3.955, 16.155], [2.685, 3.723, 7.618], [7.8, 0.941, 7.408], [1.548, 3.624, 10.808], [9.202, 10.196, 5.262], [6.206, 1.321, 11.256], [0.176, 9.542, 5.593], [3.257, 6.305, 11.222], [9.549, 5.746, 5.514], [3.201, 1.279, 10.919], [9.943, 6.442, 11.452], [5.148, 8.707, 5.622], [6.307, 1.23, 8.055], [0.181, 9.492, 7.207], [1.719, 8.973, 10.772], [6.142, 5.219, 12.067], [9.596, 8.054, 9.308], [4.419, 6.6, 10.13], [7.346, 5.201, 8.933], [5.132, 10.328, 5.878], [8.5, 4.548, 12.691], [1.743, 5.409, 5.678], [5.978, 4.854, 8.12], [2.408, 5.011, 10.715], [0.517, 6.892, 7.485], [3.385, 1.672, 9.344], [8.751, 1.591, 15.578], [0.481, 6.482, 5.911], [0.49, 7.967, 5.125], [2.345, 2.781, 5.193], [3.814, 0.568, 5.333], [5.905, 8.827, 10.198], [1.613, 8.728, 9.168], [0.174, 3.922, 11.544], [2.765, 4.144, 6.048], [6.256, 7.944, 6.553], [7.708, 4.201, 10.141], [7.114, 1.266, 15.859], [8.501, 5.274, 7.79], [4.64, 1.22, 11.602], [6.557, 0.323, 5.215], [7.849, 10.387, 6.146], [6.714, 8.947, 11.61], [0.229, 9.008, 11.414], [1.267, 0.123, 5.021], [1.142, 2.901, 9.393], [5.297, 0.058, 7.504], [2.272, 2.344, 8.364], [1.971, 1.234, 7.234], [5.749, 4.013, 6.729], [7.004, 6.656, 5.934], [9.596, 7.941, 10.94], [10.658, 2.35, 23.726], [4.201, 9.253, 14.688], [1.341, 3.947, 16.672], [1.25, 5.954, 19.989], [10.632, 7.778, 19.815], [4.26, 4.099, 24.153], [2.817, 7.598, 22.631], [5.408, 5.847, 23.719], [5.832, 5.729, 16.687], [7.966, 9.602, 18.518], [5.182, 9.419, 18.354], [10.656, 5.849, 23.735], [6.658, 5.848, 22.134], [6.7, 0.597, 24.1], [1.268, 2.27, 19.997], [2.009, 4.093, 20.415], [9.508, 7.601, 24.162], [5.902, 6.508, 14.787], [9.511, 0.606, 24.161], [2.615, 0.591, 20.476], [9.509, 4.098, 24.156], [5.406, 9.345, 23.725], [1.357, 9.281, 20.063], [1.407, 9.343, 22.15], [7.683, 2.488, 18.291], [9.196, 4.187, 17.676], [5.1, 5.952, 18.55], [1.451, 4.101, 24.099], [7.843, 7.523, 20.325], [2.429, 6.158, 18.345], [7.589, 5.343, 18.232], [3.935, 9.346, 22.337], [10.221, 5.398, 18.902], [5.358, 7.717, 20.31], [4.029, 7.638, 18.82], [9.187, 2.351, 22.337], [1.451, 0.6, 24.099], [8.073, 7.6, 22.628], [10.192, 2.657, 18.777], [4.259, 7.598, 24.152], [10.658, 9.349, 23.736], [6.489, 5.69, 20.038], [9.186, 9.352, 22.35], [3.932, 5.848, 22.336], [8.992, 0.832, 18.8], [1.414, 2.348, 22.144], [6.947, 7.485, 17.055], [7.876, 0.739, 20.496], [1.406, 5.852, 22.148], [3.938, 2.347, 22.343], [6.7, 4.104, 24.1], [6.368, 2.51, 20.113], [4.26, 0.596, 24.156], [6.524, 9.383, 19.988], [9.251, 3.061, 15.951], [3.319, 0.541, 16.603], [2.578, 9.284, 18.447], [8.074, 0.601, 22.633], [2.633, 7.578, 20.49], [9.185, 5.851, 22.346], [6.699, 7.594, 24.095], [9.792, 9.548, 15.203], [8.071, 4.101, 22.628], [3.887, 0.545, 18.691], [5.406, 2.348, 23.732], [10.625, 0.354, 19.806], [6.66, 2.354, 22.149], [7.802, 4.055, 20.554], [1.45, 7.6, 24.109], [6.66, 9.344, 22.142], [2.822, 4.097, 22.627], [2.823, 0.597, 22.629], [5.17, 2.074, 18.045], [2.498, 5.257, 16.804], [1.808, 6.5, 15.731], [5.327, 0.659, 20.194], [10.26, 8.608, 16.965], [9.273, 0.858, 14.281], [0.266, 5.254, 13.76], [8.958, 7.477, 18.217], [10.613, 7.942, 14.351], [5.264, 4.059, 20.282], [9.528, 0.676, 16.772], [4.045, 4.75, 16.32], [2.367, 1.986, 18.395], [2.604, 8.849, 15.823], [1.608, 1.782, 16.351], [7.898, 9.044, 14.957], [5.48, 6.436, 13.128], [6.435, 2.467, 16.949], [5.883, 8.096, 12.7], [9.533, 5.862, 16.343], [6.058, 8.945, 15.788], [10.648, 6.362, 15.094], [1.215, 10.479, 15.229], [4.21, 7.604, 16.723]]}, "run_times": ["melt and quench of 2 cells with the learned potential PET-MAD, 64 runs (168 atoms): 2,917 to 5,629 s each on 4 vCPUs (AMD EPYC, Intel Xeon).", "r²SCAN relaxation, 128 runs (168 atoms): 474 to 12,619 s each on 16 vCPUs (AMD EPYC, Intel Xeon).", "HSE06 single point, 4 runs (168 atoms): 518 to 1,249 s each on 16 vCPUs (AMD EPYC, Intel Xeon)."]}